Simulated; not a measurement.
{"formula": "LaZrSbO6", "space_group": "P312", "property": "band gap", "method": {"name": "HSE06, without phonons or spin–orbit coupling, but for the values that name the coupling", "program": "dft", "known_error": "In our tests on crystals other than halides to which it gave 4 to 6 eV, HSE06 missed 14 measured band gaps by 0.4 eV on average, nearly always too narrow, and 28 edges of absorption by as much, either way."}, "notes": ["The change that spin–orbit coupling makes to the gap is from HSE06 made self-consistent with it.", "Coordinates of k are in the reciprocal axes of the conventional cell."], "structure": {"cell": {"a": 5.419, "c": 5.141}, "sites": [["La", "1a", 0, 0, 0], ["Zr", "1d", "1/3", "2/3", 0.5], ["Sb", "1f", "2/3", "1/3", 0.5], ["O", "6l", 0.3749, 0.0154, 0.2846]], "relaxed_in": "r²SCAN", "starting_structure": "a calculated one, made by putting other elements into a structure from the Materials Project or the Crystallography Open Database and relaxing it with the learned potential PET-OMat"}, "values": {"band_gap_eV": 5.08, "gap_type": "direct", "valence_top_at": "Γ", "conduction_bottom_at": "Γ", "least_direct_gap_eV": 5.08, "band_gap_with_spin_orbit_eV": 5.07, "least_direct_gap_with_spin_orbit_eV": 5.07}, "ground_state": {"method": "r²SCAN", "program": "dft", "energy_above_hull_meV_per_atom": 50, "band_gap_eV": 3.98, "band_gap_with_spin_orbit_eV": 3.98, "magnetic_order": "none"}, "notes_on_the_results": {"notes": ["The valence bands are as high at a point near k = (0.25, 0.25, 0.15), to within 0.01 eV."]}, "run_times": {"this_property": ["HSE06 single point with band energies, 2 runs (9 atoms): 10 s (36 k-points, bands at 1 k-point) and 23 s (4×4×4 k-mesh, bands at 2 k-points) on 16 vCPUs (AMD EPYC).", "HSE06+SOC single point with band energies (9 atoms, 36 k-points, bands at 1 k-point): 56 s on 16 vCPUs (AMD EPYC).", "Together these used 24 vCPU-minutes."]}}